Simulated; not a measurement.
{"formula": "BaCuF6", "space_group": "R-3m", "property": "Bader charges", "method": {"name": "r²SCAN, with Bader's analysis of the density", "program": "our DFT code", "known_error": "In our tests on over 100 crystals, our DFT code's and VASP's mean charges of an element differed by 0.01 e in the median, and by about 0.3 e at most, in perchlorates, where our DFT code's match a calculation with all the electrons."}, "notes": ["A Bader charge is not an oxidation state: in a salt it's usually smaller, and in an alloy it also counts how the atoms share the space.", "Our own script averages the atoms' charges, and gives any maximum of the density on a bond between two like atoms of a non-metal or metalloid to those atoms.", "Electrons between the atoms, as in an electride, count as an atom's unless the density has a maximum there.", "The remaining notes are on the crystal's structure and ground state.", "Without a U, r²SCAN can turn an insulating oxide or halide with moments into a metal.", "r²SCAN can give a metal moments that are too large, or that the real one lacks, and can choose the wrong order."], "caution": "The crystal's structure or ground state is in some doubt; see the notes after the results.", "values": {"mean_charges_e": {"Ba": 1.78, "Cu": 1.83, "F": -0.6}, "mean_basin_volumes_Å3": {"Ba": 22.4, "Cu": 6.3, "F": 13.4}}, "structure": {"cell": {"a": 7.373, "c": 6.968}, "sites": [["Ba", "3a", 0, 0, 0], ["Cu", "3b", 0, 0, 0.5], ["F", "18h", 0.114, 0.886, 0.6572]], "relaxed_in": "r²SCAN", "starting_structure": "a calculated one, made by putting other elements into a structure from the Materials Project or the Crystallography Open Database and relaxing it with the learned potential PET-OMat"}, "ground_state": {"method": "r²SCAN", "program": "our DFT code", "energy_above_hull_meV_per_atom": 11, "magnetic_order": "ferromagnetic", "kind_of_order_is_decided_in_this_method": false}, "notes_on_the_results": {"notes": ["The remaining notes are on the crystal's structure and ground state.", "The magnetic order is undecided, since the lowest states are too close to rank with confidence.", "The Cu ions lie on a symmetry axis and, by a rough count from the net moment, may have their d level partly filled. Uniform strains that split it led to no clearly lower state, but no run started from a Jahn–Teller distortion that alternates from ion to ion. So r²SCAN could have missed a gap that needs such a distortion, or an order of the orbitals or charges."]}, "run_times": {"this_property": ["Our DFT code, r²SCAN single point with Bader charges (8 atoms, 10×10×10 k-mesh, spin-polarised): 22 s on 16 vCPUs (AMD EPYC)."]}}